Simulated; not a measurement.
{"formula": "GaAlO3", "space_group": "Pna2_1", "property": "point defect", "of": {"defect": "Mg on Al's site", "site": ["Al", "4a", 0.1888, 0.1576, 0.4093]}, "method": {"name": "r²SCAN supercell at one k-point, searched from several starting structures in PBEsol, corrected for its size, and set against HSE06's band edges", "program": "VASP 6.6.1, with our DFT code for the band edges and the permittivity, and pydefect 0.10.1 for the correction", "known_error": "Twenty-four acceptors' levels were 0.26 eV from measured ones on average, and mostly too deep, and localised holes were up to 0.8 eV too deep; formation energies were 0.5 eV off for Schottky and Frenkel pairs, nearly all in halides, and a like calculation of neutral oxygen vacancies was 0.8 eV off."}, "notes": ["Charges from +1 to −1 were calculated, in a supercell of 80 atoms whose images lie 9.8 Å apart. There, at one mean-value k-point, away from Γ, VASP relaxed eleven defect structures with PBEsol, and then, with r²SCAN, the best at each charge that the defect held. A relaxation stops, often at its first step in the second functional, once it is predicted to gain under 4 meV more in the first or 8 meV in the second, and that gain is counted. One that runs out of steps may have up to 50 meV left. The size correction (after Kumagai and Oba) uses a static permittivity of 13.6 to 15.5 by axis. Of two sites it is on the one that is lowest at a charge of −1, by 0.06 eV in PBEsol. Its other charges were started only there, and on another site its levels may differ.", "The remaining notes are on the crystal's structure and ground state.", "The gap in r²SCAN is typically 20 to 30% too narrow, by our tests."], "caution": "Some of these results are doubtful; see the notes after them.", "structure": {"cell": {"a": 4.94, "b": 8.513, "c": 9.063}, "sites": [["Ga", "4a", 0.1811, 0.1495, 0], ["Ga", "4a", 0.1848, 0.8421, 0.1862], ["Al", "4a", 0.1787, 0.4659, 0.2016], ["Al", "4a", 0.1888, 0.1576, 0.4093], ["O", "4a", 0.0175, 0.6793, 0.0592], ["O", "4a", 0.0301, 0.3359, 0.0597], ["O", "4a", 0.0372, 0.0126, 0.5605], ["O", "4a", 0.1491, 0.8308, 0.8223], ["O", "4a", 0.1511, 0.5073, 0.7909], ["O", "4a", 0.1685, 0.155, 0.7954]], "relaxed_in": "r²SCAN", "starting_structure": "a calculated one from the Materials Project"}, "values": {"host_band_gap_eV": 5.28, "stable_charges": [0, -1], "further_charges_may_be_stable": true, "transition_levels": [{"charges": "0/-1", "above_valence_band_eV": 1.86, "below_conduction_band_eV": 3.42, "kind": "hole localised at the defect"}], "formation_energy_with_fermi_level_at_valence_band_top_eV": {"0": 1.47, "-1": 3.34}, "formation_energy_with_fermi_level_in_mid_gap_eV": 0.7, "growth_for_these_energies": {"favours_the_defect": "most", "chemical_potentials_from_elements_at_0_K_eV": {"Mg": -5.29, "Al": -6.62}, "in_equilibrium_with": ["the phases into which the crystal would decompose, in its place", "O₂ gas at 1000 K and 1 bar", "solid Al₂O₃ from the Materials Project", "solid Ga₂O₃ from the Materials Project", "solid MgGaAlO₄ from OQMD"]}, "unpaired_electrons": {"0": 1, "-1": 0}, "capture_of_a_carrier": {"charge_before": 0, "captures": "electron", "zero_phonon_line_eV": 3.42, "relaxation_energy_eV": 1.45, "mean_phonon_energy_meV": 66, "huang_rhys_factor": 22.0, "classical_barrier_to_nonradiative_capture_eV": 0.66, "emission_peak_if_radiative_eV": 1.96, "emission_width_at_300_K_eV": 0.79}}, "ground_state": {"method": "r²SCAN", "program": "our DFT code", "energy_above_hull_meV_per_atom": 30, "magnetic_order": "none"}, "notes_on_the_results": {"notes": ["Aligned by the mean electrostatic potential, HSE06's valence-band top lies 0.87 eV below r²SCAN's, and its conduction-band bottom 0.26 eV above r²SCAN's, whose gap is 4.15 eV with the supercell's settings. Unless it is said below, a deep level stays put while those edges move, so its depth changes by that edge's shift.", "At the level (0/−1) the hole is localised on a single O (one with 2 Al and 1 Mg neighbours). Its energy is taken from the orbital that it empties, in the distorted cell with that orbital filled, since r²SCAN would spread it out, and moves with the valence-band top from r²SCAN to HSE06. It isn't known whether the defect can turn positive, since no starting structure put a second hole into the first one's distortion.", "At a charge of −1, it has 6 O at 1.95 to 2.37 Å, where Al had 6 O at 1.85 to 2.19 Å. At a charge of 0 the defect has the localised hole. 83% of its orbital is on one O. The O's 2 bonds to Al, of 1.76 to 1.80 Å, lengthen by 0.15 Å, and its bond to Mg, of 1.96 Å, lengthens by 0.11 Å.", "These energies put the crystal 30 meV per atom above its competing phases of other formulas, which is within the functional's error, so it is taken as level with them, which narrows the chemical potentials' range or fixes them.", "At a charge of 0 the defect can capture an electron from the conduction-band bottom, which frees 3.42 eV. The atoms then move, by 2.0 amu^½ Å in mass-weighted distance, and give 1.45 eV to phonons, so the emission peaks at 1.96 eV. Of that relaxation, 0.47 eV is the correction for the cell's size, mostly for the ions' polarisation beyond it. The motion and its forces are only those within the cell. By the forces that set off that motion, the phonons' mean energy is 66 meV, and so the Huang–Rhys factor is 22. That makes the band 0.73 eV wide at half its height in the cold, and 0.79 eV at 300 K. The two states' parabolas cross 0.66 eV up, which is the classical barrier to capture without light. Any error in HSE06's gap passes into these energies. Stiff modes rule the phonons' mean energy, so the Huang–Rhys factor is a lower bound. In our tests in GaN, this method's emission peaks were 0.15 to 0.9 eV too low.", "By this method a hole also traps itself in the perfect crystal, by 1.29 eV, so no more than the rest of its depth binds it to the defect.", "With the Fermi level at the valence-band top, the formation energy is 2.62 eV at a charge of +1. By these runs that charge is never stable, and in a larger cell the defect may not keep it.", "O₂ is taken as no richer than at 1000 K and 1 bar, and all else is at 0 K. With the Fermi level less than 1.95 eV below the conduction-band bottom its energy is below zero, so it would form until it had pushed the Fermi level back.", "Only the nearest neighbours are listed, so longer bonds may be left out. HSE06 often makes so wide a gap too narrow, by a few tenths of an eV or, in the widest, by over 2 eV, so levels may lie further from one edge or both than is given, and one just inside the true gap may be missed. The edges' error also passes into the formation energies of charged states, and of those with a shallow or localised carrier.", "Another form of this crystal is 3 meV per atom lower, so this one may be unstable to a distortion that this supercell can't hold."]}, "run_times": {"this_property": ["Our DFT code, r²SCAN single point (40 atoms, 24 k-points): 20 s on 4 vCPUs (AMD EPYC).", "Our DFT code, HSE06 single point with band energies (40 atoms, 16 k-points, bands at 1 k-point): 2.2 min on 16 vCPUs (AMD EPYC).", "Our DFT code, r²SCAN single point with band energies (40 atoms, 54 k-points, bands at 4 k-points): 14 s on 16 vCPUs (AMD EPYC).", "Our DFT code, r²SCAN DFPT Γ-point phonons, permittivity and Born charges with their ground state (40 atoms, 24 k-points, further k-points of its own for the field's response): 2.5 min on 16 vCPUs (AMD EPYC).", "pydefect, finite-size charge corrections, 19 runs: 2 to 3 s each on 4 vCPUs, summing to 42 s.", "Its runs, timed or not, include those on the perfect crystal, and any on an element, but not those behind its hull of competing phases."]}}